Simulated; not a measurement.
{"material": "an amorphous solid of 66.8% SiO₂, 33.2% Li₂O by moles", "nominal_atomic_percent": {"Li": 22.13, "O": 55.6, "Si": 22.27}, "how_its_cells_were_made": "The learned potential PET-MAD-S 1.6 cooled 6 melts of about 100 atoms (starting temperature 3200 to 4200 K) at 89 to 120 K/ps, with its pressure corrected to DFT's, to 45% of their starting temperature, and then to 300 K in a few ps. VASP, in r²SCAN+rVV10 without spin, then relaxed each glass's atoms and volume at 0 K. Springs kept the hot anions from pairing. So fast a quench leaves more disorder than a real glass has, and the composition may really crystallise or unmix.", "cell": "Number 3 of 6. One cell's values scatter about the glass's.", "atoms_in_the_cell": {"Li": 22, "O": 55, "Si": 22}, "structure": {"method": "A learned potential's quench, last relaxed in r²SCAN+rVV10 by our DFT code.", "cubic_cell_side_angstrom": 10.596, "positions_angstrom": {"Li": [[7.17, 2.63, 0.65], [3.66, 6.36, 4.05], [2.04, 9.15, 9.64], [8.93, 9.93, 6.6], [8.59, 5.28, 0.97], [0.07, 3.2, 7.91], [3.16, 5.55, 1.65], [1.26, 6.0, 6.87], [7.04, 10.21, 3.93], [9.97, 5.4, 9.03], [5.93, 9.36, 6.52], [2.64, 6.94, 9.21], [6.43, 7.01, 4.11], [9.25, 0.22, 9.93], [7.87, 7.07, 6.43], [8.96, 2.62, 9.59], [2.32, 8.43, 6.56], [4.79, 3.2, 2.57], [7.28, 1.0, 6.0], [3.55, 1.08, 9.54], [8.91, 8.2, 4.2], [0.91, 6.37, 1.21]], "O": [[1.09, 4.74, 8.34], [8.77, 4.04, 5.54], [0.34, 8.15, 3.83], [10.01, 8.95, 9.45], [2.09, 0.2, 8.93], [9.34, 7.95, 7.02], [0.48, 1.53, 4.63], [8.72, 0.13, 4.87], [2.08, 1.26, 1.5], [0.23, 10.04, 7.24], [1.32, 7.77, 8.04], [3.59, 8.23, 9.95], [1.29, 1.88, 7.05], [2.09, 5.78, 10.57], [6.99, 2.7, 6.94], [7.33, 10.4, 7.49], [7.19, 6.44, 1.52], [4.29, 0.67, 2.95], [4.78, 2.67, 4.5], [1.89, 6.28, 2.87], [2.32, 9.51, 2.5], [5.09, 5.67, 0.18], [8.31, 8.66, 0.75], [8.93, 4.05, 8.19], [2.42, 3.41, 5.3], [5.76, 7.48, 6.1], [4.04, 10.48, 0.53], [4.98, 5.99, 2.84], [5.63, 8.53, 1.18], [4.54, 5.16, 5.6], [10.37, 10.42, 2.78], [8.2, 6.5, 4.66], [8.95, 3.37, 0.75], [3.18, 3.63, 1.87], [8.97, 2.0, 3.07], [0.35, 8.4, 1.18], [0.11, 5.71, 4.89], [4.37, 3.02, 7.03], [6.91, 5.32, 6.92], [5.66, 0.21, 5.17], [4.7, 5.97, 8.15], [9.73, 6.46, 10.58], [10.22, 1.43, 8.9], [6.28, 3.89, 1.7], [0.57, 3.22, 2.35], [7.56, 1.05, 9.94], [1.37, 3.18, 10.49], [2.26, 7.04, 5.38], [5.86, 9.51, 9.42], [7.29, 8.56, 3.19], [5.97, 3.79, 9.07], [9.15, 4.68, 2.98], [2.99, 0.85, 5.25], [5.36, 1.24, 8.55], [3.49, 3.98, 9.36]], "Si": [[10.52, 8.54, 7.9], [5.45, 6.05, 6.7], [9.55, 3.27, 2.21], [9.69, 8.03, 0.17], [7.1, 8.08, 1.69], [9.77, 0.86, 3.91], [4.76, 9.08, 10.53], [1.2, 6.75, 4.22], [5.86, 5.42, 1.64], [1.95, 4.47, 9.68], [5.67, 2.68, 7.92], [4.46, 1.02, 4.52], [7.96, 4.06, 6.95], [6.68, 0.22, 8.89], [3.17, 0.17, 1.88], [1.86, 2.89, 1.43], [4.01, 3.63, 5.58], [4.81, 4.9, 9.41], [0.73, 9.15, 2.58], [1.76, 1.91, 5.51], [9.17, 5.26, 4.5], [0.83, 0.73, 8.15]]}}, "density": {"method": "The volume that VASP's r²SCAN+rVV10 gave after the learned potential's quench.", "known_error": "It was 4% from the measured density (root mean square) in 45 oxide glasses and dense films.", "g_per_cm3": 2.3}, "thermal_conductivity": {"method": "Calculated by the harmonic theory of Allen and Feldman, in r²SCAN+rVV10 without spin, by our plane-wave PAW DFT code. That relaxed the cell's atoms again at its volume, to 0.003 eV/Å, and found its force constants by perturbation theory, at 500 eV and Γ. They were interpolated to 4×4×4 wavevectors, with the long-ranged forces of the Born charges. A mode's diffusivity sums its couplings to the others by the heat flux, and we gave that sum's delta function a Gaussian's standard deviation of 1.4 meV, which is four spacings of the lower half of the modes. The modes have Bose–Einstein statistics, and the structure is frozen at every temperature. Anharmonicity, the long free paths of sound waves, any electrons' heat and a film's interfaces are left out.", "known_error": "It usually reads low, and it failed its check on films. For about 55 bulk oxide glasses at room temperature, it gave a median 0.8 of the measured value, and 0.65 to 1.1 for eight in ten. About a quarter of those were measured as diffusivities, which we multiplied by our own heat capacities. For 19 oxide and nitride films the median was 0.8 too, but that range was 0.5 to 1.6, and it predicted the changes between one laboratory's films no better than assuming none. In–Zn and In–Ga–Zn oxides read 0.45 to 0.75, and no oxide of Hf or Zr could be checked. Other temperatures are nearly unchecked, and the cold values can be much lower still, as Si₃N₄'s was at 100 K.", "at_300_k_w_per_m_k": 1.06, "along_x_y_and_z_at_300_k_w_per_m_k": [1.17, 0.942, 1.08], "by_temperature_w_per_m_k": {"100 K": 0.486, "150 K": 0.706, "200 K": 0.865, "250 K": 0.979, "300 K": 1.06, "400 K": 1.18, "500 K": 1.24, "600 K": 1.29}}, "dielectric_response": {"method": "Perturbation theory in r²SCAN+rVV10 by our DFT code, on a shifted 2×2×2 mesh, with the ions' part from the harmonic modes at Γ. One soft mode can dominate that part in a cell.", "known_error": "These weren't themselves checked against measurements. In 356 oxide cells both constants were a median 2% above those of a method in VASP, whose static constant erred by about 25% against measured oxides. That one was 1.6 to 1.8 times too high for five of nine films with much La or Zr, and only 0.4 to 0.6 of the four highest measured constants, those of Nb₂O₅, SrTa₂O₆, LaLuO₃ and a bismuth borate.", "electronic_dielectric_constant": 2.35, "static_dielectric_constant": 5.99, "mean_born_charges_e": {"Li": 1.04, "O": -1.63, "Si": 3.04}}, "run_times": ["r²SCAN+rVV10 relaxation, perturbation theory with a field and Allen–Feldman sums in our DFT code (99 atoms): 321 s on 16 vCPUs (AMD EPYC)."]}